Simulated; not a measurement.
{"formula": "K3RuBr6", "space_group": "P2_1/c", "property": "relaxed structure and formation energy", "method": {"name": "r²SCAN+rVV10", "program": "dft"}, "notes": ["A learned potential took the relaxation's first steps, and DFT finished it. No distortion of lower symmetry was looked for, except any that an order of spins or orbitals brings, so the crystal may be unstable against one.", "The hull is built from a list of measured and predicted phases of these elements, in the same method. Most of those were relaxed by a learned potential and then loosely by DFT, which in a few left the potential's cell as it was.", "In our tests the cohesive energies of 22 transition metals missed by 0.4 eV per atom on average, and a compound carries its elements' errors in proportion.", "A label such as K1 counts that element's sites, in the structure's order.", "The formation energy is relative to bcc K, hcp Ru and solid Br₂.", "Our list of phases has no other structure of this formula, so none was compared.", "Its gap is called direct or indirect in the zone of the magnetic cell, which is twice as large as the crystal's primitive cell and folds its bands.", "Without a U, the gap in r²SCAN+rVV10 of a compound with moments on an open d shell can be several times too narrow.", "The calculation leaves out spin–orbit coupling, which is strong on Ru, and can change or remove the moments, and with them the order and any gap.", "r²SCAN+rVV10 can choose the wrong magnetic order, or give one to a crystal that really has none."], "caution": "Some of these results are doubtful; see the notes after them.", "values": {"formation_energy_eV_per_atom": -1.321, "energy_above_hull_meV_per_atom": 35, "cohesive_energy_eV_per_atom": 3.16, "band_gap_eV": 0.64, "gap_is_direct": true, "least_direct_gap_eV": 0.64, "density_g_per_cm3": 3.7, "volume_Å3_per_atom": 31.32, "magnetic_order": "antiferromagnetic", "kind_of_order_is_decided_in_this_method": false, "net_moment_μB_per_formula_unit": 0.0, "dimensions_of_bonding": 3, "is_polar": false, "nearest_neighbours_Å": {"Ru–Br": 2.52, "K–Br": 3.13}, "neighbours": {"K1": "6 Br (2 at 3.13, 2 at 3.16 and 2 at 3.18 Å) [KBr₆ octahedron, angles 86 to 94°]", "K2": "8 Br at 3.23 to 3.89 Å [1 more Br at 4.22 Å]", "Ru": "6 Br (2 at 2.52 and 4 at 2.53 Å) [RuBr₆ octahedron]", "Br1": "1 Ru at 2.52 Å and 3 K (1 at 3.13, 1 at 3.24 and 1 at 3.29 Å)", "Br2": "1 Ru at 2.53 Å and 4 K (3 at 3.18 to 3.40 and 1 at 3.89 Å)", "Br3": "1 Ru at 2.53 Å and 4 K at 3.16 to 3.59 Å"}, "lowest_mixture_of_other_formulas": [{"formula": "K3Ru2Br9", "space_group": "P6_3/m", "share_of_atoms": 0.7, "formation_energy_eV_per_atom": -1.089, "structure_is_by_analogy": true}, {"formula": "KBr", "space_group": "Fm-3m", "share_of_atoms": 0.3, "formation_energy_eV_per_atom": -1.979, "structure_is_from": "the Materials Project"}], "energy_above_that_mixture_meV_per_atom": 35}, "structure": {"cell": {"a": 7.21, "b": 8.007, "c": 12.924, "beta": 122.9}, "sites": [["K", "2a", 0, 0, 0], ["K", "4e", 0.2971, 0.0953, 0.7593], ["Ru", "2d", 0.5, 0, 0.5], ["Br", "4e", 0.1745, 0.0227, 0.2807], ["Br", "4e", 0.2607, 0.6573, 0.0547], ["Br", "4e", 0.4051, 0.2222, 0.0536]], "relaxed_in": "r²SCAN+rVV10", "before_relaxation": {"source": "a calculated one from the Alexandria database", "space_group": "P2_1/c", "cell": {"a": 7.662, "b": 8.012, "c": 13.294, "beta": 123.89}, "sites": [["K", "2a", 0, 0, 0], ["K", "4e", 0.2833, 0.0815, 0.757], ["Ru", "2d", 0.5, 0, 0.5], ["Br", "4e", 0.1767, 0.0256, 0.285], ["Br", "4e", 0.2846, 0.6662, 0.0569], ["Br", "4e", 0.3992, 0.2299, 0.0561]]}}, "notes_on_the_results": {"notes": ["The magnetic order is undecided, since the lowest states are too close to rank with confidence. The spins lie 7.2 Å or more apart and hardly couple, so they would be paramagnetic at all but the lowest temperatures.", "The gap depends on the order: in r²SCAN+rVV10 and on the same k-points, another state, with a net moment of 1.0 μB per formula unit, has a gap that is 0.09 eV narrower."], "on_the_method": {"known_error": "On compounds with a large volume per atom in our tests, it missed measured formation enthalpies by 0.06 eV per atom and volumes by 1.7% on average. Its competing phases and elements may have used any of our builds. Put on one zero, their energies agreed within 0.13 meV per atom in nine of ten, but about one magnetic run in fifty ended in another state."}}, "run_times": {"relaxation_and_ground_state": ["The learned potential PET-MAD, first guess at the structure, which DFT may not use (20 atoms): 9 s on 4 vCPUs (Intel Xeon).", "r²SCAN+rVV10 single point, 14 runs: from 9 s (20 atoms, 36 k-points, light settings) to 85 s (40 atoms, 36 k-points, spin-polarised) on 16 vCPUs (Intel Xeon), summing to 7.1 min.", "r²SCAN+rVV10 relaxation (20 atoms, 36 k-points, spin-polarised, 6 steps): 1.8 min on 16 vCPUs (Intel Xeon).", "r²SCAN+rVV10 single point with band energies, 2 runs (40 atoms, 36 k-points, spin-polarised): 3.7 min (bands at 23 k-points) and 4.2 min (bands at 53 k-points) on 16 vCPUs (Intel Xeon).", "Together these used 4.5 vCPU-hours."]}}